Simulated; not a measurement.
{"step": "Al(CH3)Br2* → AlBr2* + CH3*", "face": "Al₃Sc(111)", "about": "Part of a network of reactions for the thermal atomic layer deposition of Al3Sc on itself. The slab was cut from the crystal at rev-vdW-DF2's lattice (a = 4.094 Å), and is 7.3 Å thick, with its lowest 50% of atoms held and Al and Sc outermost. In rev-vdW-DF2 it had the lowest surface energy of 9 endings of 5 low-index faces that aren't polar, each in its smallest cell, at chemical potentials midway between those of the film's equilibria with its two neighbouring solids. In rev-vdW-DF2's tests of this slab with Cl, CO and an adatom, a finer k-mesh than the energies' moved an energy of adsorption by up to 0.03 eV (2.3%), a wider cell (where the site was the same) by 0.04 eV (2.8%), and more held layers by 0.11 eV (7.6%), where the percentages are of those energies' mean size.", "method": "Plane-wave PAW DFT in our DFT code. rev-vdW-DF2 made the structures and vibrations, from starts that learned potentials proposed, and r²SCAN+rVV10, optB88-vdW and RPBE are single points on those structures. optB88-vdW is close kin to rev-vdW-DF2, so their agreement shows little, and RPBE has no dispersion, so it binds large fragments too weakly. A star marks what is adsorbed. Each fragment is alone in its cell on a clean face, where a film that grows is crowded and rough. Energies are electronic, with no zero-point energy unless they say so. The slab is Al48Sc16, with its lowest 32 atoms held, in a cell of 1.16 nm² by 25 Å, with a dipole correction. Its k-mesh is 2×2 shifted for structures and 3×3 shifted for energies, which are extrapolated from a Gaussian smearing of 0.2 eV. Each energy had a search for lower electronic states. rev-vdW-DF2's also tested for a magnet, and the other methods have spin only where it found one. Wavenumbers are with the slab held still, so by the reduced mass the stretch of a bond to one of its atoms is too low, by up to about half where that atom is much the lighter. Reactants and products are each at their lowest found, and apart, from runs that aren't among those timed here. Free molecules and solids were relaxed in rev-vdW-DF2 too, in cells and meshes of their own, and each method has one cutoff for them and the slab. Atoms count as bonded within 1.22 times the sum of their covalent radii plus 0.1 Å, and hollows of different stacking aren't told apart.", "search": "The learned potential PET-MAD began 18 scans and 40 guesses with the bonds half made, and refined the lowest, which it also tried at 24 other places. Another learned potential climbed from 32 copies of the lowest tops. DFT tried 4 of the lowest paths, and a lower one may exist. Moves between sites and conformers are taken to be faster than the step. One calculator jumped between all these structures, which is the likely cause of any warning on its trajectory's energy.", "known_errors": ["Against 15 barriers of small molecules on Ru, Rh, Ir and NiAl, derived from measurements (three are those of functionals that match molecular beams, one of them RPBE), the mean absolute error was 0.41 eV (46% of the mean size) in rev-vdW-DF2, 0.50 (55%) in r²SCAN+rVV10, 0.35 (39%) in optB88-vdW and 0.16 (18%) in RPBE. On average rev-vdW-DF2 put the 7 from the gas 0.56 eV (77%) too low, the 5 splittings on the surface 0.29 eV (31%) too low and the 3 recombinations 0.28 eV (22%) too high. In rev-vdW-DF2, 29 differences between them of over 0.2 eV (0.87 on average) were 58% off, and 86% had the right sign. So rev-vdW-DF2 missed our pass mark (0.2 eV and 25%, with differences under 50% off and 85% right in sign). RPBE met it. Trends between faces are barely tested. No measured case had a halogen, a precursor or a large ligand, or was on Mo or a silicide.", "In all 26 whole reactions that were checked against tabulated enthalpies (of metal halides, carbonyls and RuO₄), all four methods put the way from the gaseous precursor to the film too far uphill, by a mean 1.6 to 1.9 eV a molecule (47% to 57% of the mean size). Their spread doesn't show this error, and how it's shared among the steps is unknown.", "A random 162 steps were searched again on PET-MAD alone, about three times as hard and from another seed. In rev-vdW-DF2 its top was over 0.1 eV lower (about 14% of a typical barrier) in 24, and that much higher in 11. Only 10 of the lower ones were converged saddles that lead to the products, and those were at most 0.5 eV lower.", "As a test of the program alone, VASP made r²SCAN+rVV10 single points on the same structures for 1099 steps of smaller fragments without spin. Its barriers differed from our DFT code's by a mean 0.004 eV (0.6% of their mean size), and by at most 0.03."], "outcome": "The top is a saddle that was converged on DFT's forces, with a negative curvature along its mode. DFT relaxations from its two sides gave the structures before and after it. Those could stop at 0.05 eV/Å, so either may be a shelf and no true minimum.", "top_above_the_reactants_eV": {"rev-vdW-DF2": 0.9, "r²SCAN+rVV10": 0.85, "optB88-vdW": 0.93, "RPBE": 0.93, "range": "0.08 eV, 9% of their mean size (0.08 eV without RPBE)"}, "top_above_the_free_molecule_eV": {"rev-vdW-DF2": -1.01, "r²SCAN+rVV10": -1.12, "optB88-vdW": -1.01, "RPBE": -0.01, "range": "1.11 eV, 141% of their mean size (0.11 eV without RPBE)", "signs": "too near zero to tell"}, "reaction_energy_eV": {"rev-vdW-DF2": 0.34, "r²SCAN+rVV10": 0.28, "optB88-vdW": 0.36, "RPBE": 0.31, "range": "0.08 eV, 25% of their mean size (0.08 eV without RPBE)", "signs": "agree"}, "rates": {"about": "By transition-state theory, at kT/h over the highest in free energy of the top and the two sides, with no tunnelling, diffusion or count of equivalent paths. Where two fragments meet, a constant is per site, and is to be multiplied by both coverages. The adsorbate's atoms vibrate harmonically on a rigid slab, with imaginary modes and those under 50 cm⁻¹ raised to that, which understates the entropy of what is loosely bound.", "°C": [200, 300, 400], "forward": {"rev-vdW-DF2_zero_point_change_to_the_top_eV": -0.03, "rev-vdW-DF2_prefactor_over_the_top_at_300_°C_per_s": "7.8e+11", "log10_rate_constant_per_s": {"rev-vdW-DF2": [2.6, 4.2, 5.3], "r²SCAN+rVV10": [3.1, 4.6, 5.7], "optB88-vdW": [2.3, 4.0, 5.1], "RPBE": [2.3, 4.0, 5.1], "range": [0.8, 0.6, 0.6], "range_without_RPBE": [0.8, 0.6, 0.6]}}, "backward": {"rev-vdW-DF2_zero_point_change_to_the_top_eV": -0.02, "rev-vdW-DF2_prefactor_over_the_top_at_300_°C_per_s": "3.7e+12", "log10_rate_constant_per_s": {"rev-vdW-DF2": [6.8, 7.8, 8.5], "r²SCAN+rVV10": [6.7, 7.7, 8.5], "optB88-vdW": [6.7, 7.8, 8.5], "RPBE": [6.2, 7.3, 8.1], "range": [0.6, 0.5, 0.4], "range_without_RPBE": [0.1, 0.1, 0.0]}}, "from_the_gas": {"about": "Of an ideal gas that is trapped at every collision, and then either leaves or takes this step, on 15 sites a nm².", "collisions_per_site_and_s_at_10_Pa": [5700.0, 5200.0, 4800.0], "log10_chance_per_collision": {"rev-vdW-DF2": [0.0, 0.0, 0.0], "r²SCAN+rVV10": [0.0, 0.0, 0.0], "optB88-vdW": [0.0, 0.0, 0.0], "RPBE": [-5.4, -5.2, -5.1], "range": [5.4, 5.2, 5.1], "range_without_RPBE": [0.0, 0.0, 0.0]}}}, "in_rev-vdW-DF2": {"apart": {"Al(CH3)Br2*": "Al to 2 Al and 1 Sc; Br to 1 Al and 1 Sc; Br to 1 Sc", "AlBr2*": "Al to 2 Al and 1 Sc; Br to 1 Sc", "CH3*": "C to 1 Al and 1 Sc; H to 1 Sc"}, "along_the_path": {"before": {"eV_against_the_top_on_the_structures_mesh": -0.92, "parting_Al1–C4_Å": 1.96, "bonded": "Al to 2 Al and 1 Sc; Br to 1 Al and 1 Sc; Br to 1 Sc"}, "top": {"eV_against_the_top_on_the_structures_mesh": 0.0, "parting_Al1–C4_Å": 2.42, "bonded": "Al to 2 Al and 1 Sc; Br to 1 Sc; C to 1 Al"}, "after": {"eV_against_the_top_on_the_structures_mesh": -0.59, "parting_Al1–C4_Å": 4.5, "bonded": "Al to 2 Al and 1 Sc; Br to 1 Sc; C to 1 Al and 1 Sc; H to 1 Sc"}}, "at_the_top": {"bonds_to_the_slab_Å": {"Al1–Al(s)": [2.57, 2.77], "Al1–Sc(s)": [3.05], "Br3–Sc(s)": [2.87], "C4–Al(s)": [2.19]}, "own_bonds_Å": {"Al1–Br2": 2.31, "Al1–Br3": 2.39, "Al1–C4": 2.42, "C4–H5": 1.12, "C4–H6": 1.12, "C4–H7": 1.1}, "bader_charge_e": -1.23, "bader_charges_e": {"Al1": 1.11, "Br2": -0.76, "Br3": -0.77, "C4": -0.79, "H5": -0.05, "H6": -0.0, "H7": 0.04}, "work_function_eV": {"clean": 4.43, "with_it": 4.69}, "d_band_centre_of_the_bonded_atoms_when_clean_eV": 1.95, "largest_move_of_a_slab_atom_Å": 0.18, "wavenumbers_cm-1": "161i 28 38 45 59 94 117 154 185 203 311 336 401 600 630 1230 1344 1400 2767 2802 2977", "structure_Å": "Al1 0.00 0.00 2.07; Br2 1.10 -1.09 3.78; Br3 -0.64 2.18 2.82; C4 -2.15 -1.13 2.02; H5 -2.68 -2.11 1.99; H6 -1.43 -1.40 2.84; H7 -2.85 -0.40 2.46; Sc(s) -0.32 2.18 -0.03; Al(s) -1.83 -0.30 0.02; Al(s) 1.20 -0.30 -0.18"}}, "notes": ["No barrier was sought between the gas and its adsorbed state."], "run_times": ["a search for a fragment's poses with the learned potential PET-MAD (71 atoms): 508 s on 16 vCPUs (AMD EPYC).", "a search for a step's saddles with the learned potential PET-MAD (71 atoms): 748 s on 16 vCPUs (AMD EPYC).", "rev-vdW-DF2 search for a saddle and its ends in our DFT code, with the learned potential PET-MAD choosing the steps, 2 runs (71 atoms): 496 to 806 s each on 16 vCPUs (AMD EPYC).", "rev-vdW-DF2 relaxation of a slab in our DFT code (64 atoms): 17 s on 16 vCPUs (AMD EPYC).", "rev-vdW-DF2 single point on a slab in our DFT code, with a search for lower electronic states, 3 runs (64 to 71 atoms): 14 to 223 s each on 16 vCPUs (AMD EPYC).", "r²SCAN+rVV10 single point on a slab in our DFT code, with a search for lower electronic states, 2 runs (64 to 71 atoms): 59 to 138 s each on 16 vCPUs (AMD EPYC).", "optB88-vdW single point on a slab in our DFT code, with a search for lower electronic states, 2 runs (64 to 71 atoms): 23 to 35 s each on 16 vCPUs (AMD EPYC).", "RPBE single point on a slab in our DFT code, with a search for lower electronic states, 2 runs (64 to 71 atoms): 12 to 30 s each on 16 vCPUs (AMD EPYC).", "searches for saddles and their ends with a learned potential, and not DFT (71 atoms): 19 s on one shared H100.", "rev-vdW-DF2 force constants of an adsorbate by finite differences in our DFT code, 2 runs (71 atoms): 165 to 280 s each on 16 vCPUs (AMD EPYC)."]}